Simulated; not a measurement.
{"formula": "LaCoC", "space_group": "P2_1/c", "property": "relaxed structure and formation energy", "method": {"name": "r²SCAN", "program": "dft", "known_error": "On alloys and other crystals with few anions or none in our tests, it missed measured formation enthalpies by 0.05 eV per atom and volumes by 1.5% on average. Its competing phases and elements may have used any of our builds. Put on one zero, their energies agreed within 0.13 meV per atom in nine of ten, but about one magnetic run in fifty ended in another state."}, "notes": ["A learned potential took the relaxation's first steps, and DFT finished it. No distortion of lower symmetry was looked for, except any that an order of spins or orbitals brings, so the crystal may be unstable against one.", "The hull is built from a list of measured and predicted phases of these elements, in the same method. Most of those were relaxed by a learned potential and then loosely by DFT, which in a few left the potential's cell as it was.", "In our tests the cohesive energies of 22 transition metals missed by 0.4 eV per atom on average, and a compound carries its elements' errors in proportion.", "r²SCAN puts the magnetic metals Cr, Fe and Co too low in energy beside many of their compounds, so one that has been made can seem unstable, most of all where that element is among its competing phases. In our tests, the formation energies of CoSb, Co₂P, Zr₂Co, HfCo₂, FeGe, FeSi and Cr₃Si lay about 0.1 to 0.2 eV per atom above measured ones, but those of Pt's alloys with Cr or Fe (CrPt₃, FePt, FePt₃ and Fe₃Pt) lay about as far below."], "caution": "Some of these results are doubtful; see the notes after them.", "values": {"formation_energy_eV_per_atom": -0.202, "energy_above_hull_meV_per_atom": 25, "cohesive_energy_eV_per_atom": 5.63, "band_gap_eV": 0.0, "states_at_fermi_level_per_eV_per_atom": 0.19, "unenhanced_sommerfeld_coefficient_mJ_per_K2_per_mol_of_atoms": 0.45, "density_g_per_cm3": 7.46, "volume_Å3_per_atom": 15.58, "magnetic_order": "none", "dimensions_of_bonding": 3, "is_polar": false, "nearest_neighbours_Å": {"Co–C": 1.88, "La–Co": 2.79}, "neighbours": {"La": "6 Co at 2.79 to 3.52 Å, 5 C at 2.81 to 3.01 Å and 5 La at 3.14 to 3.86 Å", "Co": "3 C (1 at 1.88, 1 at 1.90 and 1 at 1.93 Å), 1 Co at 2.30 Å and 5 La at 2.79 to 3.19 Å [CoC₃ trigonal plane]", "C": "3 Co (1 at 1.88, 1 at 1.90 and 1 at 1.93 Å) and 5 La at 2.81 to 3.01 Å"}, "lowest_mixture_of_other_formulas": [{"formula": "LaCoC2", "space_group": "Cc", "share_of_atoms": 0.667, "formation_energy_eV_per_atom": -0.307, "structure_is_from": "the Materials Project"}, {"formula": "LaCo", "space_group": "P6_3/mmc", "share_of_atoms": 0.333, "formation_energy_eV_per_atom": -0.07, "structure_is_from": "our own calculations"}], "energy_above_that_mixture_meV_per_atom": 25}, "structure": {"cell": {"a": 5.335, "b": 6.248, "c": 6.501, "beta": 120.38}, "sites": [["La", "4e", 0.1656, 0.042, 0.3387], ["Co", "4e", 0.4393, 0.6197, 0.6016], ["C", "4e", 0.4468, 0.6697, 0.3114]], "relaxed_in": "r²SCAN", "before_relaxation": {"source": "a calculated one from the Alexandria database", "space_group": "P2_1/c", "cell": {"a": 5.327, "b": 6.292, "c": 6.548, "beta": 120.68}, "sites": [["La", "4e", 0.1637, 0.0432, 0.3384], ["Co", "4e", 0.4403, 0.6208, 0.6028], ["C", "4e", 0.4452, 0.6696, 0.3112]]}}, "notes_on_the_results": {"notes": ["The states at the Fermi level are averaged over about 0.1 eV. Its bands overlap so little that this average may be what gives it most of them, so they and the Sommerfeld coefficient are only rough.", "Through its 5 C, La shares a face with 1 La, edges with 1 La and 4 Co, and corners with 14 La (La–C–La 73 to 154°) and 7 Co. Through its 3 C, Co shares edges with 4 La and 1 Co, and corners with 7 La and 4 Co (Co–C–Co 140 to 145°).", "The formation energy is relative to double hcp La, ferromagnetic fcc Co (lower in r²SCAN than its usual form) and graphite.", "Learned potentials relaxed some other structures of this formula and put them higher, and DFT didn't calculate them. The nearest is in space group P4_2/mmc, and is estimated to lie about 70 meV per atom higher.", "The relaxed crystal is itself among the listed phases, one from Alexandria.", "No lower state came from starting with parallel or opposed spins.", "It has no gap, as the valence and conduction bands overlap, by at least 0.11 eV.", "Its bands, in r²SCAN, touch or overlap only slightly, and that functional can close a real gap."]}, "run_times": {"relaxation_and_ground_state": ["The learned potential PET-OMat, first guess at the structure, which DFT may not use (12 atoms): 10 s on 4 vCPUs (Intel Xeon).", "r²SCAN single point, 2 runs (12 atoms): 15 s (240 k-points, light settings) and 24 s (48 k-points, spin-polarised) on 4 vCPUs (AMD EPYC).", "r²SCAN single point, 10 runs: from 8 s (12 atoms, 280 k-points, light settings) to 40 s (12 atoms, 240 k-points, spin-polarised, light settings) on 16 vCPUs (AMD EPYC), summing to 3.2 min.", "r²SCAN relaxation (12 atoms, 210 k-points, 8 steps): 24 s on 16 vCPUs (AMD EPYC).", "r²SCAN single point with band energies, 3 runs (12 atoms, 240 k-points): from 13 s (bands at 22 k-points) to 37 s (bands at 1,166 k-points) on 16 vCPUs (AMD EPYC), summing to 70 s.", "Together these used 80 vCPU-minutes."]}}